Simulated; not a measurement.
{"formula": "TaFeSi", "space_group": "Pnma", "property": "Raman spectrum", "method": {"name": "harmonic modes at Γ, from force constants by displacements in r²SCAN", "program": "The DFT code, with our own scripts for the modes and their symmetries", "known_error": "In our tests on 8 metals, half of 23 measured Raman lines were met within 2.1%, but three were 13 to 15% off."}, "notes": ["Only a few kinds of bond are examined in naming a mode's motion, so it may also stretch others.", "The lines' areas aren't calculated.", "Scattering by magnons is left out.", "The k-points can move a metal's low modes far: in our tests a denser mesh raised one by half in one metal, and made a large imaginary one real in another.", "The values leave out spin–orbit coupling.", "The remaining notes are on the crystal's structure and ground state.", "r²SCAN can give a metal moments that are too large, or that the real one lacks, and can choose the wrong order."], "caution": "Some of these results are doubtful; see the notes after them.", "values": {"lines_allowed_by_symmetry": 18, "strongest_line_cm-1": null, "strongest_line_percent_of_area": null, "strongest_line_efficiency_1e-9_per_cm_per_sr": null, "total_efficiency_1e-9_per_cm_per_sr": null, "lines": [{"frequency_cm-1": 98, "symmetry": "B1g", "kinetic_energy_and_motion": "Ta 90%"}, {"frequency_cm-1": 102, "symmetry": "Ag", "kinetic_energy_and_motion": "Ta 80%"}, {"frequency_cm-1": 116, "symmetry": "Ag", "kinetic_energy_and_motion": "Ta 90%"}, {"frequency_cm-1": 127, "symmetry": "B2g", "kinetic_energy_and_motion": "Ta 92%"}, {"frequency_cm-1": 135, "symmetry": "B3g", "kinetic_energy_and_motion": "Ta 98%"}, {"frequency_cm-1": 145, "symmetry": "B2g", "kinetic_energy_and_motion": "Ta 100%"}, {"frequency_cm-1": 192, "symmetry": "B1g", "kinetic_energy_and_motion": "Fe 89%"}, {"frequency_cm-1": 197, "symmetry": "B3g", "kinetic_energy_and_motion": "Fe 89%"}, {"frequency_cm-1": 214, "symmetry": "Ag", "kinetic_energy_and_motion": "Fe 66%, Ta 19%"}, {"frequency_cm-1": 232, "symmetry": "B2g", "kinetic_energy_and_motion": "Fe 92%"}, {"frequency_cm-1": 240, "symmetry": "Ag", "kinetic_energy_and_motion": "Fe 91%"}, {"frequency_cm-1": 259, "symmetry": "B2g", "kinetic_energy_and_motion": "Fe 98%"}, {"frequency_cm-1": 358, "symmetry": "B2g", "kinetic_energy_and_motion": "Si 95%; stretches Fe–Si"}, {"frequency_cm-1": 398, "symmetry": "Ag", "kinetic_energy_and_motion": "Si 87%; stretches Fe–Si"}, {"frequency_cm-1": 409, "symmetry": "B3g", "kinetic_energy_and_motion": "Si 91%; stretches Fe–Si"}, {"frequency_cm-1": 414, "symmetry": "B2g", "kinetic_energy_and_motion": "Si 93%; stretches Fe–Si"}, {"frequency_cm-1": 419, "symmetry": "B1g", "kinetic_energy_and_motion": "Si 86%; stretches Fe–Si"}, {"frequency_cm-1": 419, "symmetry": "Ag", "kinetic_energy_and_motion": "Si 77%, Fe 22%; stretches Fe–Si"}], "optical_modes_by_where_symmetry_allows_them": {"Raman": "6Ag + 3B1g + 6B2g + 3B3g", "infrared": "5B1u + 2B2u + 5B3u", "neither Raman nor infrared": "3Au"}}, "structure": {"cell": {"a": 6.292, "b": 3.513, "c": 7.402}, "sites": [["Ta", "4c", 0.0329, 0.25, 0.1681], ["Fe", "4c", 0.1374, 0.25, 0.5639], ["Si", "4c", 0.2672, 0.25, 0.8697]], "relaxed_in": "r²SCAN", "starting_structure": "a calculated one from the Materials Project"}, "ground_state": {"method": "r²SCAN", "program": "dft", "energy_above_hull_meV_per_atom": 0, "magnetic_order": "antiferromagnetic"}, "notes_on_the_results": {"notes": ["In r²SCAN the crystal has no gap, so any laser would be in resonance.", "A separate calculation of its harmonic spectrum, by frozen waves, found no imaginary mode at its own wavevectors.", "The remaining notes are on the crystal's structure and ground state.", "Learned potentials relaxed some other structures of this formula and put them higher, and DFT didn't calculate them, so one may still be lower."]}, "run_times": {"this_property": ["r²SCAN finite-difference Γ-point phonons with their ground state (12 atoms, 540 k-points, spin-polarised): 16 min on 16 vCPUs (AMD EPYC)."]}}